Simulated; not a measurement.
{"series": "H beside N on the Si site of Si₀.₇₅Ge₀.₂₅ in a stack of SiO₂ on strained Si₀.₇₅Ge₀.₂₅(001), by its depth at interface 1, strained Si₀.₇₅Ge₀.₂₅(001) under SiO₂", "what_changes": "its depth, and with it the local bonds and strain, which differ from site to site", "about": "These values are gathered from the members' own records, and the series may have further members that aren't given here. A pair of members is compared in the methods that have both. The methods disagree on it if two put it in opposite orders, each by more than any stated margin, and it's otherwise too close to tell if one is within that margin. Signs are counted likewise. A percentage is null where the mean size is within the margin. Agreement between methods doesn't show that they're right.", "quantities": [{"quantity": "the binding energy against the free atoms or radicals, in eV, with the Fermi level at mid-gap in Si₀.₇₅Ge₀.₂₅", "methods_and_checks": ["Plane-wave PAW DFT, with waves that fade out about a cutoff of 510 eV and end at 561, the one k-point (¼, ¼, ¼) and 0.01 eV of Gaussian smearing. The meta-GGA r²SCAN and the screened hybrid HSE06 each relaxed all the atoms, at a fixed lattice. The learned potential PET-MAD proposed the forms. Each defect is in its lowest held charge, and a group such as OH is whole unless a note says otherwise. A layer's band edges are calculated apart, in the same functional on a k-mesh, and lined up by the potential at its inner atoms. They are the bulk material's, and lack a thin layer's confinement, though a monolayer's are those of the lone sheet. A crystal's have r²SCAN's shift from spin–orbit coupling, which nothing else has, and a glass's lie in the tails of its bands. Against 10 measured activation energies of H₂'s reaction with dangling bonds and of the H's loss, with zero-point terms, HSE06 was 0.35 eV off on average (16% of their size). That missed our marks, but beat predicting no change between like cases. The others' mean misses were: HISS 0.36 eV (17%), r²SCAN 0.39 eV (18%). At the Si and Ge of a channel, its barriers counted from H₂ in the gas were on average 0.33 eV too low (21%), and its energies to free an H atom 0.48 eV too high (18%). Some of the measured barriers count from H₂ dissolved in the oxide, which could move that first error by 0.1 eV (6%) either way. Those are all in Si, SiGe, SiC or SiO₂, and no other material's, passivant's or step's energy was checked. r²SCAN's anharmonic X–H stretches were on average 2.6% from 12 measured ones, some of them on free surfaces. That failed our check, as it did no better between like cases than predicting no change. Against 10 measured levels of dangling bonds at Si and SiC under SiO₂, HSE06 was 0.58 eV off on average (28% of the gap). That failed our check, as it did no better between like cases than predicting no change. On Si its +1/0 levels were on average 0.31 eV too low (28%), and its 0/−1 levels 0.13 eV too high (12%). On SiC those of a C adatom over a second-layer C, which may not be the measured centre, were 2.01 eV too high (62%). Against 46 measured levels of main-group defects in bulk crystals, placed in the middle of such stacks' channels, HSE06 gave a value for 43, and was 0.13 eV off on average (7% of the gap). That missed our marks, but beat predicting no change between like cases. Against 24 measured levels of transition metals placed likewise, HSE06 was 0.18 eV off on average (13% of the gap). That passed our check. Against 9 measured levels in insulators, which are less surely assigned, HSE06 gave a value for 7, and was 0.54 eV off on average (8% of the insulator's calculated gap), mostly too low. That missed our marks, but beat predicting no change between like cases. Against 36 measured valence offsets at insulators, HSE06 was 0.73 eV off on average (36% of their size), mostly too low. That missed our marks, but beat predicting no change between like cases. HSE06's isotropic hyperfine couplings were a median of 22% from 9 measured ones. That missed our marks, but beat predicting no change between like cases. On SiO₂ on strained Si₀.₇₅Ge₀.₂₅(001): The disorder of so small a cell leaves a built-in field of about 0.5 V/nm in the film, in HSE06, which shifts its levels with depth. The alloy's order has two planes of pure Si and two of half Ge in turn, which a trend with depth will follow. The three planes beside interface 2 have no Ge."], "members": [{"member": "at a depth of 2.4 Å (Si104, which was bonded to two O and two Si)", "note": "Bare: In HSE06 these atoms have left their sites in the clean stack, by up to 1.7 Å: in charge +1, 0 and −1, N209 and Si96. The energies and levels of such a charge include that rearrangement. With the passivant: In HSE06 these atoms have left their sites in the clean stack, by up to 2.0 Å: in charge +1, N209 and Si96; in charge 0, −1 and −2, Si96. The energies and levels of such a charge include that rearrangement. With the passivant: In charge +1 the atoms ended in different forms in HSE06 and r²SCAN, so part of their difference is one of structure.", "HSE06": 2.45, "HISS": 2.41, "r²SCAN": 2.58}, {"member": "at a depth of 3.8 Å (Si88, which was bonded to three Si and one Ge)", "note": "At mid-gap HSE06 has the charge −1 when bare, and 0 with the passivant. In HSE06's charge 0 the passivant isn't bonded to N209, as it is in the rest. A level between the two sorts moves the passivant, which may have a barrier. With the passivant: In charge 0 the atoms ended in different forms in HSE06 and r²SCAN, so part of their difference is one of structure.", "HSE06": 2.96, "HISS": 3.15, "r²SCAN": 2.84}, {"member": "at a depth of 8.1 Å (Si64, which was bonded to three Si and one Ge)", "note": "In HSE06's charge 0 the passivant isn't bonded to N209, as it is in the rest. A level between the two sorts moves the passivant, which may have a barrier.", "HSE06": 2.74, "HISS": 2.82, "r²SCAN": 2.76}], "agreement": {"margin": 0.05, "all methods": {"on_each_member's_sign": {"agree": 3, "disagree": 0}, "on_each_pair's_order": {"agree": 3, "disagree": 0}}, "HISS against HSE06": {"on_each_member's_sign": {"agree": 3, "disagree": 0}, "on_each_pair's_order": {"agree": 3, "disagree": 0}, "mean_difference": 0.0767, "mean_absolute_difference_as_percent_of_the_mean_size": 3.8, "mean_absolute_difference_in_changes_between_members_as_percent_of_their_mean_size": 45.1}, "r²SCAN against HSE06": {"on_each_member's_sign": {"agree": 3, "disagree": 0}, "on_each_pair's_order": {"agree": 3, "disagree": 0}, "mean_difference": 0.01, "mean_absolute_difference_as_percent_of_the_mean_size": 3.3, "mean_absolute_difference_in_changes_between_members_as_percent_of_their_mean_size": 49.0}}}, {"quantity": "the energy that passivation takes up, in eV, with atoms exchanged with their elements and the Fermi level at mid-gap in Si₀.₇₅Ge₀.₂₅", "methods_and_checks": ["Plane-wave PAW DFT, with waves that fade out about a cutoff of 510 eV and end at 561, the one k-point (¼, ¼, ¼) and 0.01 eV of Gaussian smearing. The meta-GGA r²SCAN and the screened hybrid HSE06 each relaxed all the atoms, at a fixed lattice. The learned potential PET-MAD proposed the forms. Each defect is in its lowest held charge, and a group such as OH is whole unless a note says otherwise. A layer's band edges are calculated apart, in the same functional on a k-mesh, and lined up by the potential at its inner atoms. They are the bulk material's, and lack a thin layer's confinement, though a monolayer's are those of the lone sheet. A crystal's have r²SCAN's shift from spin–orbit coupling, which nothing else has, and a glass's lie in the tails of its bands. Against 10 measured activation energies of H₂'s reaction with dangling bonds and of the H's loss, with zero-point terms, HSE06 was 0.35 eV off on average (16% of their size). That missed our marks, but beat predicting no change between like cases. The others' mean misses were: HISS 0.36 eV (17%), r²SCAN 0.39 eV (18%). At the Si and Ge of a channel, its barriers counted from H₂ in the gas were on average 0.33 eV too low (21%), and its energies to free an H atom 0.48 eV too high (18%). Some of the measured barriers count from H₂ dissolved in the oxide, which could move that first error by 0.1 eV (6%) either way. Those are all in Si, SiGe, SiC or SiO₂, and no other material's, passivant's or step's energy was checked. r²SCAN's anharmonic X–H stretches were on average 2.6% from 12 measured ones, some of them on free surfaces. That failed our check, as it did no better between like cases than predicting no change. Against 10 measured levels of dangling bonds at Si and SiC under SiO₂, HSE06 was 0.58 eV off on average (28% of the gap). That failed our check, as it did no better between like cases than predicting no change. On Si its +1/0 levels were on average 0.31 eV too low (28%), and its 0/−1 levels 0.13 eV too high (12%). On SiC those of a C adatom over a second-layer C, which may not be the measured centre, were 2.01 eV too high (62%). Against 46 measured levels of main-group defects in bulk crystals, placed in the middle of such stacks' channels, HSE06 gave a value for 43, and was 0.13 eV off on average (7% of the gap). That missed our marks, but beat predicting no change between like cases. Against 24 measured levels of transition metals placed likewise, HSE06 was 0.18 eV off on average (13% of the gap). That passed our check. Against 9 measured levels in insulators, which are less surely assigned, HSE06 gave a value for 7, and was 0.54 eV off on average (8% of the insulator's calculated gap), mostly too low. That missed our marks, but beat predicting no change between like cases. Against 36 measured valence offsets at insulators, HSE06 was 0.73 eV off on average (36% of their size), mostly too low. That missed our marks, but beat predicting no change between like cases. HSE06's isotropic hyperfine couplings were a median of 22% from 9 measured ones. That missed our marks, but beat predicting no change between like cases. On SiO₂ on strained Si₀.₇₅Ge₀.₂₅(001): The disorder of so small a cell leaves a built-in field of about 0.5 V/nm in the film, in HSE06, which shifts its levels with depth. The alloy's order has two planes of pure Si and two of half Ge in turn, which a trend with depth will follow. The three planes beside interface 2 have no Ge."], "members": [{"member": "at a depth of 2.4 Å (Si104, which was bonded to two O and two Si)", "note": "Bare: In HSE06 these atoms have left their sites in the clean stack, by up to 1.7 Å: in charge +1, 0 and −1, N209 and Si96. The energies and levels of such a charge include that rearrangement. With the passivant: In HSE06 these atoms have left their sites in the clean stack, by up to 2.0 Å: in charge +1, N209 and Si96; in charge 0, −1 and −2, Si96. The energies and levels of such a charge include that rearrangement. With the passivant: In charge +1 the atoms ended in different forms in HSE06 and r²SCAN, so part of their difference is one of structure.", "HSE06": -0.18, "HISS": -0.15, "r²SCAN": -0.24}, {"member": "at a depth of 3.8 Å (Si88, which was bonded to three Si and one Ge)", "note": "At mid-gap HSE06 has the charge −1 when bare, and 0 with the passivant. In HSE06's charge 0 the passivant isn't bonded to N209, as it is in the rest. A level between the two sorts moves the passivant, which may have a barrier. With the passivant: In charge 0 the atoms ended in different forms in HSE06 and r²SCAN, so part of their difference is one of structure.", "HSE06": -0.7, "HISS": -0.89, "r²SCAN": -0.5}, {"member": "at a depth of 8.1 Å (Si64, which was bonded to three Si and one Ge)", "note": "In HSE06's charge 0 the passivant isn't bonded to N209, as it is in the rest. A level between the two sorts moves the passivant, which may have a barrier.", "HSE06": -0.48, "HISS": -0.56, "r²SCAN": -0.42}], "agreement": {"margin": 0.05, "all methods": {"on_each_member's_sign": {"agree": 3, "disagree": 0}, "on_each_pair's_order": {"agree": 3, "disagree": 0}}, "HISS against HSE06": {"on_each_member's_sign": {"agree": 3, "disagree": 0}, "on_each_pair's_order": {"agree": 3, "disagree": 0}, "mean_difference": -0.08, "mean_absolute_difference_as_percent_of_the_mean_size": 22.1, "mean_absolute_difference_in_changes_between_members_as_percent_of_their_mean_size": 42.3}, "r²SCAN against HSE06": {"on_each_member's_sign": {"agree": 3, "disagree": 0}, "on_each_pair's_order": {"agree": 3, "disagree": 0}, "mean_difference": 0.0667, "mean_absolute_difference_as_percent_of_the_mean_size": 23.5, "mean_absolute_difference_in_changes_between_members_as_percent_of_their_mean_size": 50.0}}}, {"quantity": "the level +1/0 with the passivant, in eV over the valence edge of Si₀.₇₅Ge₀.₂₅", "methods_and_checks": ["Plane-wave PAW DFT, with waves that fade out about a cutoff of 510 eV and end at 561, the one k-point (¼, ¼, ¼) and 0.01 eV of Gaussian smearing. The meta-GGA r²SCAN and the screened hybrid HSE06 each relaxed all the atoms, at a fixed lattice. The learned potential PET-MAD proposed the forms. Each defect is in its lowest held charge, and a group such as OH is whole unless a note says otherwise. A layer's band edges are calculated apart, in the same functional on a k-mesh, and lined up by the potential at its inner atoms. They are the bulk material's, and lack a thin layer's confinement, though a monolayer's are those of the lone sheet. A crystal's have r²SCAN's shift from spin–orbit coupling, which nothing else has, and a glass's lie in the tails of its bands. Against 10 measured activation energies of H₂'s reaction with dangling bonds and of the H's loss, with zero-point terms, HSE06 was 0.35 eV off on average (16% of their size). That missed our marks, but beat predicting no change between like cases. The others' mean misses were: HISS 0.36 eV (17%), r²SCAN 0.39 eV (18%). At the Si and Ge of a channel, its barriers counted from H₂ in the gas were on average 0.33 eV too low (21%), and its energies to free an H atom 0.48 eV too high (18%). Some of the measured barriers count from H₂ dissolved in the oxide, which could move that first error by 0.1 eV (6%) either way. Those are all in Si, SiGe, SiC or SiO₂, and no other material's, passivant's or step's energy was checked. r²SCAN's anharmonic X–H stretches were on average 2.6% from 12 measured ones, some of them on free surfaces. That failed our check, as it did no better between like cases than predicting no change. Against 10 measured levels of dangling bonds at Si and SiC under SiO₂, HSE06 was 0.58 eV off on average (28% of the gap). That failed our check, as it did no better between like cases than predicting no change. On Si its +1/0 levels were on average 0.31 eV too low (28%), and its 0/−1 levels 0.13 eV too high (12%). On SiC those of a C adatom over a second-layer C, which may not be the measured centre, were 2.01 eV too high (62%). Against 46 measured levels of main-group defects in bulk crystals, placed in the middle of such stacks' channels, HSE06 gave a value for 43, and was 0.13 eV off on average (7% of the gap). That missed our marks, but beat predicting no change between like cases. Against 24 measured levels of transition metals placed likewise, HSE06 was 0.18 eV off on average (13% of the gap). That passed our check. Against 9 measured levels in insulators, which are less surely assigned, HSE06 gave a value for 7, and was 0.54 eV off on average (8% of the insulator's calculated gap), mostly too low. That missed our marks, but beat predicting no change between like cases. Against 36 measured valence offsets at insulators, HSE06 was 0.73 eV off on average (36% of their size), mostly too low. That missed our marks, but beat predicting no change between like cases. HSE06's isotropic hyperfine couplings were a median of 22% from 9 measured ones. That missed our marks, but beat predicting no change between like cases. On SiO₂ on strained Si₀.₇₅Ge₀.₂₅(001): The disorder of so small a cell leaves a built-in field of about 0.5 V/nm in the film, in HSE06, which shifts its levels with depth. The alloy's order has two planes of pure Si and two of half Ge in turn, which a trend with depth will follow. The three planes beside interface 2 have no Ge."], "members": [{"member": "at a depth of 2.4 Å (Si104, which was bonded to two O and two Si)", "note": "Bare: In HSE06 these atoms have left their sites in the clean stack, by up to 1.7 Å: in charge +1, 0 and −1, N209 and Si96. The energies and levels of such a charge include that rearrangement. With the passivant: In HSE06 these atoms have left their sites in the clean stack, by up to 2.0 Å: in charge +1, N209 and Si96; in charge 0, −1 and −2, Si96. The energies and levels of such a charge include that rearrangement. With the passivant: In charge +1 the atoms ended in different forms in HSE06 and r²SCAN, so part of their difference is one of structure.", "HSE06": -0.12, "HISS": 0.07, "TASK": -0.57, "r²SCAN": -0.32}, {"member": "at a depth of 8.1 Å (Si64, which was bonded to three Si and one Ge)", "note": "In HSE06's charge 0 the passivant isn't bonded to N209, as it is in the rest. A level between the two sorts moves the passivant, which may have a barrier.", "HSE06": -0.38, "HISS": -0.28, "TASK": -0.8, "r²SCAN": -0.58}], "agreement": {"margin": 0.05, "HISS against HSE06": {"on_each_member's_sign": {"agree": 1, "disagree": 1}, "on_each_pair's_order": {"agree": 1, "disagree": 0}, "mean_difference": 0.145, "mean_absolute_difference_as_percent_of_the_mean_size": 58.0, "mean_absolute_difference_in_changes_between_members_as_percent_of_their_mean_size": 34.6}, "TASK against HSE06": {"on_each_member's_sign": {"agree": 2, "disagree": 0}, "on_each_pair's_order": {"agree": 1, "disagree": 0}, "mean_difference": -0.435, "mean_absolute_difference_as_percent_of_the_mean_size": 174.0, "mean_absolute_difference_in_changes_between_members_as_percent_of_their_mean_size": 11.5}, "r²SCAN against HSE06": {"on_each_member's_sign": {"agree": 2, "disagree": 0}, "on_each_pair's_order": {"agree": 1, "disagree": 0}, "mean_difference": -0.2, "mean_absolute_difference_as_percent_of_the_mean_size": 80.0, "mean_absolute_difference_in_changes_between_members_as_percent_of_their_mean_size": 0.0}}}, {"quantity": "the level 0/−1 with the passivant, in eV over the valence edge of Si₀.₇₅Ge₀.₂₅", "methods_and_checks": ["Plane-wave PAW DFT, with waves that fade out about a cutoff of 510 eV and end at 561, the one k-point (¼, ¼, ¼) and 0.01 eV of Gaussian smearing. The meta-GGA r²SCAN and the screened hybrid HSE06 each relaxed all the atoms, at a fixed lattice. The learned potential PET-MAD proposed the forms. Each defect is in its lowest held charge, and a group such as OH is whole unless a note says otherwise. A layer's band edges are calculated apart, in the same functional on a k-mesh, and lined up by the potential at its inner atoms. They are the bulk material's, and lack a thin layer's confinement, though a monolayer's are those of the lone sheet. A crystal's have r²SCAN's shift from spin–orbit coupling, which nothing else has, and a glass's lie in the tails of its bands. Against 10 measured activation energies of H₂'s reaction with dangling bonds and of the H's loss, with zero-point terms, HSE06 was 0.35 eV off on average (16% of their size). That missed our marks, but beat predicting no change between like cases. The others' mean misses were: HISS 0.36 eV (17%), r²SCAN 0.39 eV (18%). At the Si and Ge of a channel, its barriers counted from H₂ in the gas were on average 0.33 eV too low (21%), and its energies to free an H atom 0.48 eV too high (18%). Some of the measured barriers count from H₂ dissolved in the oxide, which could move that first error by 0.1 eV (6%) either way. Those are all in Si, SiGe, SiC or SiO₂, and no other material's, passivant's or step's energy was checked. r²SCAN's anharmonic X–H stretches were on average 2.6% from 12 measured ones, some of them on free surfaces. That failed our check, as it did no better between like cases than predicting no change. Against 10 measured levels of dangling bonds at Si and SiC under SiO₂, HSE06 was 0.58 eV off on average (28% of the gap). That failed our check, as it did no better between like cases than predicting no change. On Si its +1/0 levels were on average 0.31 eV too low (28%), and its 0/−1 levels 0.13 eV too high (12%). On SiC those of a C adatom over a second-layer C, which may not be the measured centre, were 2.01 eV too high (62%). Against 46 measured levels of main-group defects in bulk crystals, placed in the middle of such stacks' channels, HSE06 gave a value for 43, and was 0.13 eV off on average (7% of the gap). That missed our marks, but beat predicting no change between like cases. Against 24 measured levels of transition metals placed likewise, HSE06 was 0.18 eV off on average (13% of the gap). That passed our check. Against 9 measured levels in insulators, which are less surely assigned, HSE06 gave a value for 7, and was 0.54 eV off on average (8% of the insulator's calculated gap), mostly too low. That missed our marks, but beat predicting no change between like cases. Against 36 measured valence offsets at insulators, HSE06 was 0.73 eV off on average (36% of their size), mostly too low. That missed our marks, but beat predicting no change between like cases. HSE06's isotropic hyperfine couplings were a median of 22% from 9 measured ones. That missed our marks, but beat predicting no change between like cases. On SiO₂ on strained Si₀.₇₅Ge₀.₂₅(001): The disorder of so small a cell leaves a built-in field of about 0.5 V/nm in the film, in HSE06, which shifts its levels with depth. The alloy's order has two planes of pure Si and two of half Ge in turn, which a trend with depth will follow. The three planes beside interface 2 have no Ge."], "members": [{"member": "at a depth of 2.4 Å (Si104, which was bonded to two O and two Si)", "note": "Bare: In HSE06 these atoms have left their sites in the clean stack, by up to 1.7 Å: in charge +1, 0 and −1, N209 and Si96. The energies and levels of such a charge include that rearrangement. With the passivant: In HSE06 these atoms have left their sites in the clean stack, by up to 2.0 Å: in charge +1, N209 and Si96; in charge 0, −1 and −2, Si96. The energies and levels of such a charge include that rearrangement. With the passivant: In charge +1 the atoms ended in different forms in HSE06 and r²SCAN, so part of their difference is one of structure.", "HSE06": 0.71, "HISS": 0.91, "TASK": 0.55, "r²SCAN": 0.54}, {"member": "at a depth of 3.8 Å (Si88, which was bonded to three Si and one Ge)", "note": "In HSE06's charge 0 the passivant isn't bonded to N209, as it is in the rest. A level between the two sorts moves the passivant, which may have a barrier. With the passivant: In charge 0 the atoms ended in different forms in HSE06 and r²SCAN, so part of their difference is one of structure.", "HSE06": 1.22, "HISS": 1.5, "TASK": 0.96, "r²SCAN": 0.82}], "agreement": {"margin": 0.05, "HISS against HSE06": {"on_each_member's_sign": {"agree": 2, "disagree": 0}, "on_each_pair's_order": {"agree": 1, "disagree": 0}, "mean_difference": 0.24, "mean_absolute_difference_as_percent_of_the_mean_size": 24.9, "mean_absolute_difference_in_changes_between_members_as_percent_of_their_mean_size": 15.7}, "TASK against HSE06": {"on_each_member's_sign": {"agree": 2, "disagree": 0}, "on_each_pair's_order": {"agree": 1, "disagree": 0}, "mean_difference": -0.21, "mean_absolute_difference_as_percent_of_the_mean_size": 21.8, "mean_absolute_difference_in_changes_between_members_as_percent_of_their_mean_size": 19.6}, "r²SCAN against HSE06": {"on_each_member's_sign": {"agree": 2, "disagree": 0}, "on_each_pair's_order": {"agree": 1, "disagree": 0}, "mean_difference": -0.285, "mean_absolute_difference_as_percent_of_the_mean_size": 29.5, "mean_absolute_difference_in_changes_between_members_as_percent_of_their_mean_size": 45.1}}}]}